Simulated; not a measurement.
{"formula": "YMgZr2Ir4", "space_group": "R-3m", "property": "magnetic moments under pressure", "method": {"name": "r²SCAN, from cells of slightly less and more volume with the shape and atoms relaxed, at 0 K", "program": "dft", "known_error": "In our tests of r²SCAN on three strongly magnetic metals, the net moment's fall with pressure was within 12% of the measured one in two of them, but three times too small in YFe₂, and in 29 crystals whose d ln m/d ln V was 1 or more, another meta-GGA found no magnetic order in half, and typically differed by a factor of two in the rest."}, "notes": ["The values leave out spin–orbit coupling.", "The remaining notes are on the crystal's structure and ground state.", "The magnetic orders were compared without spin–orbit coupling, which is strong on Ir, and can change which is lowest."], "caution": "Some of these results are doubtful; see the notes after them.", "structure": {"cell": {"a": 4.623, "c": 22.914}, "sites": [["Y", "3a", 0, 0, 0], ["Mg", "3b", 0, 0, 0.5], ["Zr", "6c", 0, 0, 0.2449], ["Ir", "6c", 0, 0, 0.1258], ["Ir", "6c", 0, 0, 0.3779]], "relaxed_in": "r²SCAN", "starting_structure": "a calculated one from the Alexandria database"}, "values": {"log_moment_slope_with_log_volume": 3.59, "hydrostatic_bulk_modulus_GPa": 176}, "ground_state": {"method": "r²SCAN", "program": "dft", "energy_above_hull_meV_per_atom": 79, "magnetic_order": "ferromagnetic"}, "notes_on_the_results": {"notes": ["With 2% less and more volume (steps of 0.02 in ln V), and the shape and atoms relaxed, in the same magnetic order, the pressure changes by +3.68 and −3.37 GPa, which is a bulk modulus of 176 GPa. Each 1% of volume changes a by 0.31% and c by 0.37%.", "The integral of the spin density's size, which is 0.19 μB per atom, changes by −7.47% when squeezed and by +6.88% when stretched, so d ln m/d ln V is 3.59. The net moment changes by −0.044 and +0.032 μB per formula unit.", "Its elastic constants didn't settle whether the structure is mechanically stable, and these results are for it with its symmetry kept.", "The remaining notes are on the crystal's structure and ground state.", "DFT often gives a metal weak moments that the real one lacks, so this one's may not be real.", "Spin–orbit coupling takes the ground state's density of states at the Fermi level from 0.39 to 0.51 per eV per atom."]}, "run_times": {"this_property": ["r²SCAN relaxation in a fixed cell, 5 runs (8 atoms, 784 k-points, spin-polarised): from 21 s (2 steps) to 48 s (4 steps) on 16 vCPUs (Intel Xeon), summing to 2.9 min."]}}